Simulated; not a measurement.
{"formula": "BaBiO3", "space_group": "P2_1/c", "property": "point defect", "of": {"defect": "Cl on O's site", "site": ["O", "4e", 0.3103, 0.0071, 0.2395]}, "method": {"name": "r²SCAN supercell at one k-point, searched from several starting structures in PBEsol, relaxed in VASP, given its energies by single points in our DFT code, corrected for its size, and set against HSE06's band edges", "program": "VASP 6.6.1 for the supercells' structures, with our DFT code for their energies, our DFT code for the band edges and the permittivity, and pydefect 0.10.1 for the correction", "known_error": "Twenty donors' levels were 0.15 eV from measured ones on average, but the seven deeper than 0.1 eV were 0.4 off and the worst 1.4; formation energies were 0.5 eV off for Schottky and Frenkel pairs, nearly all in halides, and a like calculation of neutral oxygen vacancies was 0.8 eV off. All those tests but the oxygen vacancies' had VASP's energies for the supercells, and not our DFT code's. The cells weren't relaxed again in our DFT code, which would usually change the energies only slightly."}, "notes": ["Cl₂ and O₂ are taken as no richer than at 1000 K and 1 bar, and all else is at 0 K.", "Only the nearest neighbours are listed, so longer bonds may be left out."], "caution": "Some of these results are doubtful; see the notes after them.", "structure": {"cell": {"a": 6.2, "b": 6.154, "c": 10.645, "beta": 125.31}, "sites": [["Ba", "4e", 0.243, 0.0103, 0.7491], ["Bi", "2a", 0, 0, 0], ["Bi", "2d", 0.5, 0, 0.5], ["O", "4e", 0.1871, 0.2455, 0.461], ["O", "4e", 0.2127, 0.7295, 0.4616], ["O", "4e", 0.3103, 0.0071, 0.2395]], "relaxed_in": "r²SCAN", "starting_structure": "a measured one from the Crystallography Open Database"}, "values": {"host_band_gap_eV": 0.7, "stable_charges": [1, 0], "further_charges_may_be_stable": true, "transition_levels": [{"charges": "+1/0", "above_valence_band_eV": null, "below_conduction_band_eV": null}], "formation_energy_with_fermi_level_at_valence_band_top_eV": {"+1": 2.07, "0": null}, "formation_energy_with_fermi_level_in_mid_gap_eV": 2.43, "growth_for_these_energies": {"favours_the_defect": "most", "chemical_potentials_from_elements_at_0_K_eV": {"Cl": -2.33, "O": -1.1}, "in_equilibrium_with": ["solid BaBiO₂Cl from the Materials Project"]}}, "ground_state": {"method": "r²SCAN", "program": "our DFT code", "energy_above_hull_meV_per_atom": 0, "magnetic_order": "none"}, "notes_on_the_results": {"notes": ["Charges from +1 to −1 were calculated, in a supercell of 80 atoms whose images lie 12.3 Å apart. There, at one mean-value k-point, away from Γ, VASP relaxed eleven defect structures with PBEsol, and then, with r²SCAN, the best at each charge that the defect held. A relaxation stops, often at its first step in the second functional, once it is predicted to gain under 4 meV more in the first or 8 meV in the second, and that gain is counted. One that runs out of steps may have up to 50 meV left. The size correction (after Kumagai and Oba) uses a static permittivity of 31 to 39 by axis. Of three sites it is on the one that is lowest at a charge of +1, by 0.07 and 0.10 eV in PBEsol. Its other charges were started only there, and on another site its levels may differ.", "Aligned by the mean electrostatic potential, HSE06's valence-band top lies 0.32 eV below r²SCAN's, and its conduction-band bottom 0.09 eV above r²SCAN's, whose gap is 0.29 eV with the supercell's settings. These values leave out spin–orbit coupling, which narrows the ground state's gap by 0.08 eV. Unless it is said below, a deep level stays put while those edges move, so its depth changes by that edge's shift.", "The formation energies and levels are from single points in our DFT code with r²SCAN, at the same k-point, on the structures that VASP relaxed: the perfect cell's and the defect's at charges of +1, 0 and −1. The elements' energies are our DFT code's too, as the chemical potentials are. The structures, the spins, the orbitals that decide which states count and the band masses are VASP's. So are r²SCAN's own gap and band edges above.", "The level (+1/0) isn't settled: at a charge of 0, not every starting structure settled in the search for a distortion that traps its electron. It isn't known whether the defect can turn negative.", "At a charge of +1, it has 2 Bi at 2.55 to 2.64 Å and 1 Ba at 2.91 Å, where O had 2 Bi at 2.13 to 2.30 Å and 1 Ba at 2.70 Å.", "These further numbers aren't settled. A state at a charge of 0 isn't counted, since a carrier might trap itself more deeply. If it is counted, then by r²SCAN's own states, at +1, 0 and −1, (+1/0) lies 0.13 eV inside the conduction band.", "These numbers aren't settled, and are only for information. With the Fermi level at the valence-band top, the formation energy came out at 2.77 eV or less at a charge of 0. A bound isn't a run's energy, but that of the next charge with a weakly bound carrier added.", "With the Fermi level at the valence-band top, the formation energy is 3.55 eV at a charge of −1. By these runs that charge is never stable, and in a larger cell the defect may not keep it.", "The remaining notes are on the crystal's structure and ground state.", "In r²SCAN, a gap as narrow as this crystal's is often half the real one, or less."]}, "run_times": {"this_property": ["Our DFT code, r²SCAN single point, 5 runs: from 12 s (20 atoms, 36 k-points) to 66 s (80 atoms, 1 k-point, spin-polarised) on 4 vCPUs, summing to 3.5 min.", "Our DFT code, r²SCAN single point (20 atoms, 108 k-points): 12 s on 16 vCPUs (AMD EPYC).", "Our DFT code, HSE06 single point with band energies (20 atoms, 48 k-points, bands at 7 k-points): 5.0 min on 16 vCPUs (AMD EPYC).", "Our DFT code, r²SCAN single point with band energies (20 atoms, 75 k-points, bands at 4 k-points): 9 s on 16 vCPUs (AMD EPYC).", "Our DFT code, r²SCAN DFPT Γ-point phonons, permittivity and Born charges with their ground state (20 atoms, 72 k-points, 384-point k-mesh for the density and further k-points of its own for the field's response): 4.7 min on 16 vCPUs (AMD EPYC).", "pydefect, finite-size charge corrections, 10 runs: 2 s each on 4 vCPUs (Intel Xeon), summing to 20 s.", "Its runs, timed or not, include those on the perfect crystal, and any on an element, but not those behind its hull of competing phases."]}}